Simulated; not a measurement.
{"series": "A free film of a compound in the phase polar orthorhombic (Pca2₁) with (110) faces, 7 layers of cations thick, at its crystal's own lattice, bare", "what_changes": "the compound", "about": "These values are gathered from the members' own records, and the series may have further members that aren't given here. A pair of members is compared in the methods that have both. The methods disagree on it if two put it in opposite orders, each by more than any stated margin, and it's otherwise too close to tell if one is within that margin. Signs are counted likewise. A percentage is null where the mean size is within the margin. Agreement between methods doesn't show that they're right.", "quantities": [{"quantity": "the mean surface energy of its two faces, in J/m²", "methods_and_checks": ["Single points, in VASP unless another code is named, on r²SCAN+rVV10 structures that the learned potential PET-MAD searched, at 0 K with static nuclei. One-shot HSE06 is HSE06's energy and levels on r²SCAN+rVV10's orbitals, without self-consistency. r²SCAN+rVV10's bare surface energies, as means over Wulff shapes, against 17 measured on oxides, nearly all by calorimetry on powders: 28% off on average (our mark is 25%), and 7 are too large in size; the changes between them are 79% off (mark 50%), and 37 of 49 go the right way. This missed our marks. The measurements disagree too: monoclinic ZrO2 has 3.45 J/m² by its heat of solution (Radha et al., 2009), and 1.93 by that of adsorbing water (Drazin and Castro, 2015). r²SCAN+rVV10's shifts of the outer atoms, against 18 from diffraction on TiO2, Al2O3, MgO and ZnO: 64% off on average (our mark is 40%), and 12 are too large in size; 16 of 18 have the right sign. This missed our marks. A search with twice the effort, from another seed, found a lower form, by over 0.02 J/m², in 0 of 40 bare films that keep their phase. The largest gain was 0.00 J/m², or 0% of their mean surface energy. The records give the forms so found, but a film with no such start may have missed as much."], "members": [{"member": "HfO2", "note": "Its cut leaves two unlike faces.", "r²SCAN+rVV10": 2.16, "r²SCAN": 1.903, "PBEsol": 1.775, "LDA": 2.0, "one-shot HSE06": 1.754, "HSE06": 1.747}, {"member": "ZrO2", "note": "Its cut leaves two unlike faces.", "r²SCAN+rVV10": 1.959, "r²SCAN": 1.723, "PBEsol": 1.616, "LDA": 1.843, "one-shot HSE06": 1.611, "HSE06": 1.609}, {"member": "Hf0.5Zr0.5O2", "note": "Its cut leaves two unlike faces.", "r²SCAN+rVV10": 2.059, "r²SCAN": 1.812, "PBEsol": 1.695, "LDA": 1.923, "one-shot HSE06": 1.684, "HSE06": 1.68}], "agreement": {"margin": 0.02, "all methods": {"on_each_member's_sign": {"agree": 3, "disagree": 0}, "on_each_pair's_order": {"agree": 3, "disagree": 0}}, "r²SCAN against r²SCAN+rVV10": {"on_each_member's_sign": {"agree": 3, "disagree": 0}, "on_each_pair's_order": {"agree": 3, "disagree": 0}, "mean_difference": -0.247, "mean_absolute_difference_as_percent_of_the_mean_size": 12.0, "mean_absolute_difference_in_changes_between_members_as_percent_of_their_mean_size": 10.4}, "PBEsol against r²SCAN+rVV10": {"on_each_member's_sign": {"agree": 3, "disagree": 0}, "on_each_pair's_order": {"agree": 3, "disagree": 0}, "mean_difference": -0.364, "mean_absolute_difference_as_percent_of_the_mean_size": 17.7, "mean_absolute_difference_in_changes_between_members_as_percent_of_their_mean_size": 20.9}, "LDA against r²SCAN+rVV10": {"on_each_member's_sign": {"agree": 3, "disagree": 0}, "on_each_pair's_order": {"agree": 3, "disagree": 0}, "mean_difference": -0.137, "mean_absolute_difference_as_percent_of_the_mean_size": 6.7, "mean_absolute_difference_in_changes_between_members_as_percent_of_their_mean_size": 21.9}, "one-shot HSE06 against r²SCAN+rVV10": {"on_each_member's_sign": {"agree": 3, "disagree": 0}, "on_each_pair's_order": {"agree": 3, "disagree": 0}, "mean_difference": -0.376, "mean_absolute_difference_as_percent_of_the_mean_size": 18.3, "mean_absolute_difference_in_changes_between_members_as_percent_of_their_mean_size": 28.9}, "HSE06 against r²SCAN+rVV10": {"on_each_member's_sign": {"agree": 3, "disagree": 0}, "on_each_pair's_order": {"agree": 3, "disagree": 0}, "mean_difference": -0.381, "mean_absolute_difference_as_percent_of_the_mean_size": 18.5, "mean_absolute_difference_in_changes_between_members_as_percent_of_their_mean_size": 31.3}}}, {"quantity": "the film's energy over the compound's usual crystal, in meV per cation", "methods_and_checks": ["Single points, in VASP unless another code is named, on r²SCAN+rVV10 structures that the learned potential PET-MAD searched, at 0 K with static nuclei. One-shot HSE06 is HSE06's energy and levels on r²SCAN+rVV10's orbitals, without self-consistency. r²SCAN+rVV10's bare surface energies, as means over Wulff shapes, against 17 measured on oxides, nearly all by calorimetry on powders: 28% off on average (our mark is 25%), and 7 are too large in size; the changes between them are 79% off (mark 50%), and 37 of 49 go the right way. This missed our marks. The measurements disagree too: monoclinic ZrO2 has 3.45 J/m² by its heat of solution (Radha et al., 2009), and 1.93 by that of adsorbing water (Drazin and Castro, 2015). r²SCAN+rVV10's shifts of the outer atoms, against 18 from diffraction on TiO2, Al2O3, MgO and ZnO: 64% off on average (our mark is 40%), and 12 are too large in size; 16 of 18 have the right sign. This missed our marks. A search with twice the effort, from another seed, found a lower form, by over 0.02 J/m², in 0 of 40 bare films that keep their phase. The largest gain was 0.00 J/m², or 0% of their mean surface energy. The records give the forms so found, but a film with no such start may have missed as much."], "members": [{"member": "HfO2", "note": "Its cut leaves two unlike faces.", "r²SCAN+rVV10": 747.6, "r²SCAN": 680.8, "PBEsol": 637.6, "LDA": 699.3, "one-shot HSE06": 642.4, "HSE06": 640.7}, {"member": "ZrO2", "note": "Its cut leaves two unlike faces.", "r²SCAN+rVV10": 683.8, "r²SCAN": 620.8, "PBEsol": 587.9, "LDA": 650.8, "one-shot HSE06": 596.3, "HSE06": 596.0}, {"member": "Hf0.5Zr0.5O2", "note": "Its cut leaves two unlike faces.", "r²SCAN+rVV10": 715.2, "r²SCAN": 650.2, "PBEsol": 612.3, "LDA": 675.0, "one-shot HSE06": 619.5, "HSE06": 618.5}], "agreement": {"margin": 3.0, "all methods": {"on_each_member's_sign": {"agree": 3, "disagree": 0}, "on_each_pair's_order": {"agree": 3, "disagree": 0}}, "r²SCAN against r²SCAN+rVV10": {"on_each_member's_sign": {"agree": 3, "disagree": 0}, "on_each_pair's_order": {"agree": 3, "disagree": 0}, "mean_difference": -64.9, "mean_absolute_difference_as_percent_of_the_mean_size": 9.1, "mean_absolute_difference_in_changes_between_members_as_percent_of_their_mean_size": 6.0}, "PBEsol against r²SCAN+rVV10": {"on_each_member's_sign": {"agree": 3, "disagree": 0}, "on_each_pair's_order": {"agree": 3, "disagree": 0}, "mean_difference": -103.0, "mean_absolute_difference_as_percent_of_the_mean_size": 14.4, "mean_absolute_difference_in_changes_between_members_as_percent_of_their_mean_size": 22.1}, "LDA against r²SCAN+rVV10": {"on_each_member's_sign": {"agree": 3, "disagree": 0}, "on_each_pair's_order": {"agree": 3, "disagree": 0}, "mean_difference": -40.5, "mean_absolute_difference_as_percent_of_the_mean_size": 5.7, "mean_absolute_difference_in_changes_between_members_as_percent_of_their_mean_size": 24.0}, "one-shot HSE06 against r²SCAN+rVV10": {"on_each_member's_sign": {"agree": 3, "disagree": 0}, "on_each_pair's_order": {"agree": 3, "disagree": 0}, "mean_difference": -96.1, "mean_absolute_difference_as_percent_of_the_mean_size": 13.4, "mean_absolute_difference_in_changes_between_members_as_percent_of_their_mean_size": 27.7}, "HSE06 against r²SCAN+rVV10": {"on_each_member's_sign": {"agree": 3, "disagree": 0}, "on_each_pair's_order": {"agree": 3, "disagree": 0}, "mean_difference": -97.1, "mean_absolute_difference_as_percent_of_the_mean_size": 13.6, "mean_absolute_difference_in_changes_between_members_as_percent_of_their_mean_size": 29.9}}}, {"quantity": "the film's gap, in eV", "methods_and_checks": ["Single points, in VASP unless another code is named, on r²SCAN+rVV10 structures that the learned potential PET-MAD searched, at 0 K with static nuclei. One-shot HSE06 is HSE06's energy and levels on r²SCAN+rVV10's orbitals, without self-consistency. The crystals' ionisation energies in HSE06, one-shot or self-consistent, against 9 from photoemission on oxides and GaN: 7% off on average (our mark is 10%), and 3 are too large in size; the changes between them are 71% off (mark 50%), and 24 of 27 go the right way. This missed our marks. A search with twice the effort, from another seed, found a lower form, by over 0.02 J/m², in 0 of 40 bare films that keep their phase. The largest gain was 0.00 J/m², or 0% of their mean surface energy. The records give the forms so found, but a film with no such start may have missed as much. One-shot gaps are wider than self-consistent ones by 10% in TiO2, 32% in CeO2, and within 5% of them in our other compounds that had both."], "members": [{"member": "HfO2", "note": "Its cut leaves two unlike faces.", "r²SCAN+rVV10": 3.72, "one-shot HSE06": 4.75, "HSE06": 4.62}, {"member": "ZrO2", "note": "Its cut leaves two unlike faces.", "r²SCAN+rVV10": 3.55, "one-shot HSE06": 4.76, "HSE06": 4.65}, {"member": "Hf0.5Zr0.5O2", "note": "Its cut leaves two unlike faces.", "r²SCAN+rVV10": 3.58, "one-shot HSE06": 4.79, "HSE06": 4.67}], "agreement": {"margin": 0.05, "all methods": {"on_each_member's_sign": {"agree": 3, "disagree": 0}, "on_each_pair's_order": {"agree": 0, "disagree": 0, "too_close_to_tell": 3}}, "one-shot HSE06 against r²SCAN+rVV10": {"on_each_member's_sign": {"agree": 3, "disagree": 0}, "on_each_pair's_order": {"agree": 0, "disagree": 0, "too_close_to_tell": 3}, "mean_difference": 1.15, "mean_absolute_difference_as_percent_of_the_mean_size": 31.8, "mean_absolute_difference_in_changes_between_members_as_percent_of_their_mean_size": 105.9}, "HSE06 against r²SCAN+rVV10": {"on_each_member's_sign": {"agree": 3, "disagree": 0}, "on_each_pair's_order": {"agree": 0, "disagree": 0, "too_close_to_tell": 3}, "mean_difference": 1.03, "mean_absolute_difference_as_percent_of_the_mean_size": 28.5, "mean_absolute_difference_in_changes_between_members_as_percent_of_their_mean_size": 117.6}}}, {"quantity": "the crystal's ionisation energy through the film's faces, as their mean, in eV", "methods_and_checks": ["Single points, in VASP unless another code is named, on r²SCAN+rVV10 structures that the learned potential PET-MAD searched, at 0 K with static nuclei. One-shot HSE06 is HSE06's energy and levels on r²SCAN+rVV10's orbitals, without self-consistency. The crystals' ionisation energies in HSE06, one-shot or self-consistent, against 9 from photoemission on oxides and GaN: 7% off on average (our mark is 10%), and 3 are too large in size; the changes between them are 71% off (mark 50%), and 24 of 27 go the right way. This missed our marks. A search with twice the effort, from another seed, found a lower form, by over 0.02 J/m², in 0 of 40 bare films that keep their phase. The largest gain was 0.00 J/m², or 0% of their mean surface energy. The records give the forms so found, but a film with no such start may have missed as much. One-shot gaps are wider than self-consistent ones by 10% in TiO2, 32% in CeO2, and within 5% of them in our other compounds that had both."], "members": [{"member": "HfO2", "note": "Its cut leaves two unlike faces.", "r²SCAN+rVV10": 6.31, "one-shot HSE06": 7.06, "HSE06": 6.99}, {"member": "ZrO2", "note": "Its cut leaves two unlike faces.", "r²SCAN+rVV10": 6.18, "one-shot HSE06": 6.92, "HSE06": 6.86}, {"member": "Hf0.5Zr0.5O2", "note": "Its cut leaves two unlike faces.", "r²SCAN+rVV10": 6.22, "one-shot HSE06": 6.97, "HSE06": 6.91}], "agreement": {"margin": 0.05, "all methods": {"on_each_member's_sign": {"agree": 3, "disagree": 0}, "on_each_pair's_order": {"agree": 2, "disagree": 0, "too_close_to_tell": 1}}, "one-shot HSE06 against r²SCAN+rVV10": {"on_each_member's_sign": {"agree": 3, "disagree": 0}, "on_each_pair's_order": {"agree": 2, "disagree": 0, "too_close_to_tell": 1}, "mean_difference": 0.747, "mean_absolute_difference_as_percent_of_the_mean_size": 12.0, "mean_absolute_difference_in_changes_between_members_as_percent_of_their_mean_size": 7.7}, "HSE06 against r²SCAN+rVV10": {"on_each_member's_sign": {"agree": 3, "disagree": 0}, "on_each_pair's_order": {"agree": 2, "disagree": 0, "too_close_to_tell": 1}, "mean_difference": 0.683, "mean_absolute_difference_as_percent_of_the_mean_size": 11.0, "mean_absolute_difference_in_changes_between_members_as_percent_of_their_mean_size": 7.7}}}, {"quantity": "the mean surface stress, in N/m", "methods_and_checks": ["Single points, in VASP unless another code is named, on r²SCAN+rVV10 structures that the learned potential PET-MAD searched, at 0 K with static nuclei. One-shot HSE06 is HSE06's energy and levels on r²SCAN+rVV10's orbitals, without self-consistency. It hasn't been checked against measurements. A search with twice the effort, from another seed, found a lower form, by over 0.02 J/m², in 0 of 40 bare films that keep their phase. The largest gain was 0.00 J/m², or 0% of their mean surface energy. The records give the forms so found, but a film with no such start may have missed as much."], "members": [{"member": "HfO2", "note": "Its cut leaves two unlike faces.", "r²SCAN+rVV10": 0.93}, {"member": "ZrO2", "note": "Its cut leaves two unlike faces.", "r²SCAN+rVV10": 0.83}, {"member": "Hf0.5Zr0.5O2", "note": "Its cut leaves two unlike faces.", "r²SCAN+rVV10": 0.91}]}, {"quantity": "the polar shift in the film's middle, as a percentage of the crystal's", "methods_and_checks": ["Single points, in VASP unless another code is named, on r²SCAN+rVV10 structures that the learned potential PET-MAD searched, at 0 K with static nuclei. One-shot HSE06 is HSE06's energy and levels on r²SCAN+rVV10's orbitals, without self-consistency. It hasn't been checked against measurements. A search with twice the effort, from another seed, found a lower form, by over 0.02 J/m², in 0 of 40 bare films that keep their phase. The largest gain was 0.00 J/m², or 0% of their mean surface energy. The records give the forms so found, but a film with no such start may have missed as much."], "members": [{"member": "HfO2", "note": "Its cut leaves two unlike faces.", "r²SCAN+rVV10": 99.0}, {"member": "ZrO2", "note": "Its cut leaves two unlike faces.", "r²SCAN+rVV10": 99.0}, {"member": "Hf0.5Zr0.5O2", "note": "Its cut leaves two unlike faces.", "r²SCAN+rVV10": 99.0}]}]}